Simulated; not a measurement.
{"formula": "BaRhAl4", "space_group": "Pmma", "property": "optical response and colour of a metal", "method": {"name": "r²SCAN", "program": "dft", "known_error": "In our tests on 21 metals, its reflectance near 633 nm missed the measured one by 4 percentage points in the median, but by 19 to 28 in copper, TiN and AuAl₂, and in an earlier test by 38 in VN."}, "notes": ["The spectrum is that of independent particles, without local fields or spin–orbit coupling. The free electrons' damping isn't calculated, but taken as 0.1 eV. The transitions between bands are smeared by 0.1 eV, and their lifetimes, which would smooth peaks and dips, are left out.", "A reflectance is a flat surface's at normal incidence, and the colour is that of its mirror reflection in daylight. They and ε are means over polarisations. The film is free-standing and has that mean ε, and the sunlight is AM1.5G. The sphere is far smaller than the wavelength, and a value for a range is a mean over photon energy. The dip is the lowest clear local minimum from 390 to 750 nm, and its place is only rough.", "The lowest plasmon is taken as the first energy at which ε₁ rises through zero with an ε₂ under 2, or under 5 if that zero is sharp. The strongest peak of energy loss can lie far higher. Over 8 eV ε₁ often grazes zero, so the plasmon can be many eV wide, and another zero could have counted. Its energy hasn't been tested against measurement."], "values": {"unscreened_plasma_energy_of_free_electrons_eV": 3.5, "least_unscreened_plasma_energy_over_polarisations_eV": 2.97, "polarisation_of_plasmon_and_onset": "along b", "lowest_plasmon_eV": 12.62, "interband_onset_eV": null, "reflectance_percent": {"450 nm": 51, "550 nm": 49, "633 nm": 47, "650 nm": 48}, "permittivity_at_633_nm": {"ε1": 2.9, "ε2": 16}, "dip_in_reflectance": {"wavelength_nm": 610, "reflectance_percent": 47}, "interband_ε2": {"0.5 eV": 36, "0.75 eV": 21, "1 eV": 20, "1.25 eV": 22, "1.5 eV": 25, "2 eV": 16, "3 eV": 14, "5 eV": 7.3}, "colour_CIELAB": {"L*": 75, "a*": -1, "b*": -2, "C*": 2}, "sunlight_absorbed_by_an_opaque_piece_percent": 47, "daylight_through_a_10_nm_film_percent": 26, "width_of_hyperbolic_range_eV": 0.0, "absorption_of_a_small_sphere_in_water_um2_per_um3": {"400 to 700 nm": 15, "700 to 1350 nm": 5.9}, "mean_interband_ε2_from_800_to_2500_nm": 23}, "structure": {"cell": {"a": 7.948, "b": 4.148, "c": 7.856}, "sites": [["Ba", "2e", 0.25, 0, 0.4061], ["Rh", "2e", 0.25, 0, 0.8374], ["Al", "2a", 0, 0, 0], ["Al", "2f", 0.25, 0.5, 0.0577], ["Al", "4j", 0.0707, 0.5, 0.757]], "relaxed_in": "r²SCAN", "starting_structure": "a calculated one from the Alexandria database"}, "ground_state": {"method": "r²SCAN", "program": "dft", "energy_above_hull_meV_per_atom": 14, "magnetic_order": "none"}, "notes_on_the_results": {"notes": ["The free electrons' plasma energy is 3.50 eV (3.3 along a, 4.1 along b and 3.0 along c). The plasmon is given for light polarised along b, where the crystal conducts best. That polarisation's ε₁ first rises through zero at 0.98 eV, but with an ε₂ of 17 that is too damped to count as a plasmon. The lowest zero that is sharp, or has little loss, is the plasmon at 12.62 eV.", "Up to 8 eV, the mean ε₂ of the transitions between bands has a local peak of 26 at 1.4 eV. For light polarised along b, the ε₂ of the transitions between bands is already over 1 at 0.3 eV, the lowest energy that is looked at, so no onset is given. A clear window, in which it stays under 1 just above the plasmon, is looked for only where the plasmon lies under 5 eV.", "At 633 nm, depending on the polarisation, it reflects 50% along a, 47% along b and 45% along c, a contrast of 5 points.", "The absorption of a small sphere of it in water has no strong, clear peak between 0.5 and 5 eV, but rises to 73 μm² per μm³ by 5 eV. The sphere's plasmon needs ε₁ near −3.5 and a small ε₂.", "From 1.34 eV to 1.86 eV, ε₁ is negative for one polarisation and positive for another, and that is the widest of several such stretches. But to count as hyperbolic it has to be larger in size than ε₂ in both, and no such range is 0.05 eV wide. Within that stretch it comes nearest at 1.56 eV, where ε is 2.4 + 31i along a, 5.5 + 20i along b and −5.7 + 21i along c."]}, "run_times": {"this_property": ["r²SCAN single point with independent-particle optics (12 atoms, 224 k-points, 94 empty bands): 38 min on 4 vCPUs (AMD EPYC)."]}}